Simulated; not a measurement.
{"formula": "Ba3Mg2PuO9", "space_group": "P-3m1", "property": "orbital make-up of the electronic states", "method": {"name": "r²SCAN, with Löwdin's projections of the states", "program": "our DFT code", "known_error": "In our tests on 61 crystals, our DFT code and VASP agreed within 0.05 eV on a centre and 1 point on a share nine times in ten, but another choice of orbitals often changes a share by 10 to 60% of itself, and typically moves a centre by 0.1 eV, or by 0.3 for an early metal's d and 0.7 for a metal's p."}, "notes": ["Our DFT code projects the states on free atoms' orbitals, made orthogonal by Löwdin's method, and our own script averages over energy, so counts and shares are approximate.", "A shell's centre is the mean energy of the middle 80% of its filled states, over all its element's atoms, and its marks are the means around their 10% and 90% points. Its count includes its share of the bonds, so a formally empty shell has one too.", "What a shell has below the lowest energy that is counted, as in the 2s bands of N, O and F, is left out, so its count can be short.", "Energies are from the Fermi level, and states are counted down to −12 eV, or −17 for Ba 5p. A shell may have gaps between its marks, so its centre is a mean and needn't be a level. Weight in a distant band can pull a mark far out, and the centre too.", "In reality the 5f states of Pu are much changed by spin–orbit coupling and by correlation, which are left out, so their figures are only a rough guide.", "Densities of states are of both spins, and are converged to about 5%, except beside narrow peaks and in dips. Those at the Fermi level are averaged over about 0.1 eV, so beside a steep edge they take in its tail.", "The rest of the states lies in shells that aren't named, such as most elements' outer s, or in no orbital, as between the atoms. Most metals' empty p shells aren't projected on, so their neighbours' counts and shares take in part of that weight.", "The empty d shell of Ba is projected on for the shares, and not for the counts.", "The d shells of Ba and Pu are wide enough to take in part of the neighbours' states, so their weight in the filled states and at the Fermi level can be too high.", "These states are calculated without spin–orbit coupling, which would split Ba 5p.", "The remaining notes are on the crystal's structure and ground state.", "A partly filled 5f shell has several states in r²SCAN, and a calculation can end in one that is up to 0.1 eV per atom above the lowest, with another gap and another ranking of the magnetic orders.", "r²SCAN can give a metal moments that are too large, or that the real one lacks, and can choose the wrong order."], "caution": "The crystal's structure or ground state is in some doubt; see the notes after the results.", "structure": {"cell": {"a": 5.808, "c": 7.299}, "sites": [["Ba", "1a", 0, 0, 0], ["Ba", "2d", "1/3", "2/3", 0.304], ["Mg", "2d", "1/3", "2/3", 0.8415], ["Pu", "1b", 0, 0, 0.5], ["O", "3e", 0.5, 0, 0], ["O", "6i", 0.162, 0.838, 0.6588]], "relaxed_in": "r²SCAN", "starting_structure": "a calculated one from the Alexandria database"}, "values": {"filled_shells": {"Ba 5p": {"electrons_per_atom": 5.9, "centre_eV": -11.04, "lower_mark_eV": -11.4, "upper_mark_eV": -10.0}, "Pu 6d": {"electrons_per_atom": 1.8, "centre_eV": -4.2, "lower_mark_eV": -8.3, "upper_mark_eV": -3.5}, "Pu 5f": {"electrons_per_atom": 4.8, "centre_eV": -2.76, "lower_mark_eV": -3.8, "upper_mark_eV": -1.4}, "O 2p": {"electrons_per_atom": 5.0, "centre_eV": -2.45, "lower_mark_eV": -4.4, "upper_mark_eV": -0.9}}, "states_at_the_fermi_level_per_eV_per_atom": 0.15, "mean_states_per_eV_per_atom_in_ranges_from_the_fermi_level": {"−1.5 to 0 eV": 0.64, "−0.3 to 0 eV": 0.11, "0 to 0.3 eV": 0.21, "0 to 1.5 eV": 0.36}, "shares_at_the_fermi_level_percent": {"O 2p": 93, "Ba 5d": 3, "Pu 5f": 1, "the rest": 3}, "states_at_the_fermi_level_per_eV_per_atom_of_its_element": {"Ba 5d": 0.026, "Pu 6d": 0.001, "Pu 5f": 0.012, "O 2p": 0.23}}, "ground_state": {"method": "r²SCAN", "program": "our DFT code", "energy_above_hull_meV_per_atom": 49, "magnetic_order": "ferrimagnetic"}, "notes_on_the_results": {"notes": ["Within 1.5 eV of the Fermi level the density of states, per eV and atom and averaged over about 0.1 eV, is highest (1.52) at the lower end of that range. Unaveraged, it is under 0.002, as in a gap or a very light band, from about +0.38 to +1.03 eV.", "The remaining notes are on the crystal's structure and ground state.", "The ground state's moments on plutonium are the spins alone, without the orbital moments that spin–orbit coupling brings. The real moments on plutonium, and their order, may be quite different, or they may vanish.", "In its magnetic order, a distortion strains the crystal by up to 0.3% and shifts atoms by up to 0.05 Å, which is averaged out in the structure that is given.", "The ground state's Fermi level lies about 0.4 eV below a gap of about 0.7 eV, with 2 holes between them for every 30 atoms. r²SCAN puts the filled 5f levels of plutonium too high and the empty ones too low, which can close a gap, and then makes its magnetic order unreliable. Such salts are usually insulators, so the real crystal may well have a gap."]}, "run_times": {"this_property": ["Our DFT code, r²SCAN single point with density of states, 2 runs (30 atoms, 7×7×7 k-mesh, 13×13×13 k-mesh for the density of states, spin-polarised): 11 to 19 min each on 16 vCPUs.", "Of these, the runs added for the analysis of the shells (methods run: r²SCAN) used 5.1 vCPU-hours.", "Of these, the runs added for the analysis of the Fermi level (methods run: r²SCAN) used 2.8 vCPU-hours.", "A calculation may also rest on runs that weren't added for it."]}}